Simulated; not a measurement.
{"formula": "KInCr2O8", "space_group": "R-3", "property": "electric field gradients and quadrupole couplings", "method": {"name": "r²SCAN", "program": "dft", "known_error": "In our tests on 74 crystals, 83 quadrupole couplings of various elements lay typically 10% from the measured ones, and within 25% four times in five, though small ones can be far off."}, "notes": ["The gradients are for atoms at rest. Vzz is the tensor's principal value of largest size. A coupling is the size of eQVzz/h, for the isotope's tabulated quadrupole moment Q (Stone, IAEA, INDC(NDS)-0833, 2021). A site's number counts its element's sites in the structure's order.", "Spin–orbit coupling is left out, which can move the gradients at and beside In. In our tests it moved some heavy elements' by next to nothing, and Bi's in Bi₂Se₃ by over half.", "The remaining notes are on the crystal's structure and ground state.", "In a chromate or an alkali metal's vanadate, the gap in r²SCAN can be too wide, as four were by 15 to 23% in our tests."], "structure": {"cell": {"a": 5.174, "c": 22.244}, "sites": [["K", "3a", 0, 0, 0], ["In", "3b", 0, 0, 0.5], ["Cr", "6c", 0, 0, 0.2467], ["O", "6c", 0, 0, 0.3185], ["O", "18f", 0.0202, 0.3728, 0.89]], "relaxed_in": "r²SCAN", "starting_structure": "a calculated one from the Alexandria database"}, "values": {"sites": {"K": {"Vzz_1e21_V_per_m2": 0.26, "asymmetry": 0.0, "isotope": "39K", "quadrupole_coupling_size_MHz": 0.373, "highest_NQR_line_MHz": 0.186}, "In": {"Vzz_1e21_V_per_m2": -0.76, "asymmetry": 0.0, "Vzz_axis": "along c", "isotope": "115In", "quadrupole_coupling_size_MHz": 14.1, "highest_NQR_line_MHz": 2.36}, "Cr": {"Vzz_1e21_V_per_m2": -0.46, "asymmetry": 0.0, "isotope": "53Cr", "quadrupole_coupling_size_MHz": 1.67, "highest_NQR_line_MHz": 0.833}, "O1": {"Vzz_1e21_V_per_m2": 2.63, "asymmetry": 0.0, "isotope": "17O", "quadrupole_coupling_size_MHz": 1.63, "highest_NQR_line_MHz": 0.488}, "O2": {"Vzz_1e21_V_per_m2": 5.13, "asymmetry": 0.7, "isotope": "17O", "quadrupole_coupling_size_MHz": 3.18, "highest_NQR_line_MHz": 0.883}}}, "ground_state": {"method": "r²SCAN", "program": "dft", "energy_above_hull_meV_per_atom": 0, "magnetic_order": "none"}, "notes_on_the_results": {"notes": ["By Löwdin's projections, In's p orbital along the axis of Vzz holds 0.38 electrons, and the two across it 0.38 each on average. These counts move charge from anions to cations, so they compare only between sites with like neighbours, and to about 0.03 electron. In our tests an imbalance of under 0.2 electron followed the gradient poorly."]}, "run_times": {"this_property": ["r²SCAN single point with electric field gradients (12 atoms, 196 k-points): 16 s on 4 vCPUs (Intel Xeon).", "r²SCAN single point (12 atoms, 196 k-points): 18 s on 4 vCPUs (Intel Xeon).", "Together these used 2.3 vCPU-minutes."]}}